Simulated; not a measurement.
{"formula": "Np2BrF6", "space_group": "C2/m", "property": "orbital make-up of the electronic states", "method": {"name": "r²SCAN+U (U = 1 eV on Np), with Löwdin's projections of the states", "program": "dft", "known_error": "We haven't tested it with a U on an f shell, and without a U another choice of orbitals often changes a share by 10 to 60% of itself, and typically moves a centre by 0.1 eV, or by 0.3 for an early metal's d and 0.7 for a metal's p."}, "notes": ["The DFT code projects the states on free atoms' orbitals, made orthogonal by Löwdin's method, and our own script averages over energy, so counts and shares are approximate.", "A shell's centre is the mean energy of the middle 80% of its filled states, over all its element's atoms, and its marks are the means around their 10% and 90% points. Its count includes its share of the bonds, so a formally empty shell has one too.", "What a shell has below the lowest energy that is counted, as in the 2s bands of N, O and F, is left out, so its count can be short.", "Energies are from the valence-band top, and states are counted down to −12 eV. A shell may have gaps between its marks, so its centre is a mean and needn't be a level. Weight in a distant band can pull a mark far out, and the centre too.", "The U lowers the filled states of the shell that it acts on and raises the empty ones, so these figures depend on its size.", "In reality the 5f states of Np are much changed by spin–orbit coupling and by correlation, which are left out, so their figures are only a rough guide.", "The shares of the highest filled and the lowest empty state are means over any states that are degenerate with them. Those within 0.3 eV can differ, since a flatter band nearby can outweigh that state.", "The rest of the states lies in shells that aren't named, such as most elements' outer s, or in no orbital, as between the atoms. Most metals' empty p shells aren't projected on, so their neighbours' counts and shares take in part of that weight.", "The d shell of Np is wide enough to take in part of the neighbours' states, so its weight in the filled states can be too high.", "These states are calculated without spin–orbit coupling, which would split Br 4p.", "The remaining notes are on the crystal's structure and ground state.", "The ground state's moments on neptunium are the spins alone, without the orbital moments that spin–orbit coupling brings. The real moments on neptunium, and their order, may be quite different, or they may vanish.", "The ground state's two gaps alone don't show whether spin–orbit coupling has inverted the bands.", "r²SCAN+U can choose the wrong magnetic order, or give one to a crystal that really has none."], "caution": "The crystal's structure or ground state is in some doubt; see the notes after the results.", "structure": {"cell": {"a": 11.656, "b": 4.112, "c": 7.34, "beta": 124.49}, "sites": [["Np", "4i", 0.296, 0, 0.2931], ["Br", "2a", 0, 0, 0], ["F", "4i", 0.2064, 0, 0.5399], ["F", "4i", 0.2303, 0, 0.8923], ["F", "4i", 0.4953, 0, 0.6585]], "relaxed_in": "r²SCAN+U (U = 1 eV on Np)", "starting_structure": "a calculated one from the Alexandria database"}, "values": {"filled_shells": {"Np 6d": {"electrons_per_atom": 1.1, "centre_eV": -5.58, "lower_mark_eV": -6.8, "upper_mark_eV": -2.7}, "Np 5f": {"electrons_per_atom": 3.9, "centre_eV": -1.06, "lower_mark_eV": -3.7, "upper_mark_eV": -0.3}, "Br 4p": {"electrons_per_atom": 5.2, "centre_eV": -2.08, "lower_mark_eV": -3.6, "upper_mark_eV": -1.4}, "F 2p": {"electrons_per_atom": 5.5, "centre_eV": -5.11, "lower_mark_eV": -6.5, "upper_mark_eV": -4.0}}, "shares_within_0.3_eV_of_the_valence_band_top_percent": {"Np 5f": 94, "F 2p": 4, "Np 6d": 1, "the rest": 1}, "shares_within_0.3_eV_of_the_conduction_band_bottom_percent": {"Np 5f": 85, "Br 4p": 7, "F 2p": 5, "Np 6d": 1, "the rest": 1}, "shares_of_the_highest_filled_state_percent": {"Np 5f": 92, "F 2p": 6, "Np 6d": 1, "the rest": 2}, "shares_of_the_lowest_empty_state_percent": {"Np 5f": 89, "Br 4p": 7, "F 2p": 3, "Np 6d": 1, "the rest": 1}, "other_spins_edge_below_the_valence_band_top_eV": 1.38, "other_spins_edge_above_the_conduction_band_bottom_eV": 2.62, "top_and_bottom_have_opposite_spins": false}, "ground_state": {"method": "r²SCAN+U", "program": "dft", "energy_above_hull_meV_per_atom": 61, "magnetic_order": "ferromagnetic", "kind_of_order_is_decided_in_this_method": false}, "notes_on_the_results": {"notes": ["The remaining notes are on the crystal's structure and ground state.", "The crystal's relaxation began in space group Immm with 9 atoms in the primitive cell, and didn't keep that symmetry.", "The magnetic order is undecided, since the lowest states are too close to rank with confidence.", "The electrons with a U may settle in several states, and this is the lowest that a search found in this cell. An order of f orbitals can distort a crystal far more here than it really does."]}, "run_times": {"this_property": ["r²SCAN+U single point with density of states (9 atoms, 8×8×8 k-mesh, 16×16×16 k-mesh for the density of states, spin-polarised): 2.2 min on 16 vCPUs (Intel Xeon)."]}}